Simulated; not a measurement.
{"formula": "W2CoRh", "space_group": "P4/mmm", "property": "Bader charges", "method": {"name": "r²SCAN, with Bader's analysis of the density", "program": "our DFT code", "known_error": "In our tests on over 100 crystals, our DFT code's and VASP's mean charges of an element differed by 0.01 e in the median, and by about 0.3 e at most, in perchlorates, where our DFT code's match a calculation with all the electrons."}, "notes": ["A Bader charge is not an oxidation state: in a salt it's usually smaller, and in an alloy it also counts how the atoms share the space.", "Our own script averages the atoms' charges, and gives any maximum of the density on a bond between two like atoms of a non-metal or metalloid to those atoms.", "Electrons between the atoms, as in an electride, count as an atom's unless the density has a maximum there.", "The values leave out spin–orbit coupling.", "The remaining notes are on the crystal's structure and ground state.", "r²SCAN puts the magnetic metals Cr, Fe and Co too low in energy beside many of their compounds, so one that has been made can seem unstable, most of all where that element is among its competing phases.", "r²SCAN can give a metal moments that are too large, or that the real one lacks, and can choose the wrong order."], "values": {"mean_charges_e": {"W": 0.52, "Co": -0.36, "Rh": -0.68}, "mean_basin_volumes_Å3": {"W": 14.4, "Co": 11.8, "Rh": 15.2}}, "structure": {"cell": {"a": 2.718, "c": 7.55}, "sites": [["W", "2g", 0, 0, 0.2388], ["Co", "1c", 0.5, 0.5, 0], ["Rh", "1d", 0.5, 0.5, 0.5]], "relaxed_in": "r²SCAN", "starting_structure": "a calculated one from the Alexandria database"}, "ground_state": {"method": "r²SCAN", "program": "our DFT code", "energy_above_hull_meV_per_atom": 95, "magnetic_order": "antiferromagnetic"}, "run_times": {"this_property": ["Our DFT code, r²SCAN single point with Bader charges (8 atoms, 2,304 k-points, spin-polarised): 42 s on 16 vCPUs (AMD EPYC)."]}}